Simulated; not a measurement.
{"formula": "Cs2LiNiCl6", "space_group": "P-3m1", "property": "band gap", "method": {"name": "HSE06, without phonons or spin–orbit coupling", "program": "The DFT code, with its own PAW data", "known_error": "In our tests on 44 magnetic insulators of 3d metals, HSE06 missed the measured gap, mostly an edge of absorption, by 0.7 eV on average, and was usually too wide."}, "notes": ["HSE06 can hold up moments and open a false gap in a compound that is really a metal, as many with one d electron or a mixed valence are.", "The remaining notes are on the crystal's structure and ground state.", "r²SCAN+U+rVV10 can choose the wrong magnetic order, or give one to a crystal that really has none."], "caution": "The crystal's structure or ground state is in some doubt; see the notes after the results.", "structure": {"cell": {"a": 7.034, "c": 5.975}, "sites": [["Cs", "2d", "1/3", "2/3", 0.2445], ["Li", "1a", 0, 0, 0], ["Ni", "1b", 0, 0, 0.5], ["Cl", "6i", 0.1565, 0.8435, 0.7291]], "relaxed_in": "r²SCAN+U+rVV10 (U = 2.4 eV on Ni)", "starting_structure": "a calculated one, made by putting other elements into a structure from the Materials Project or the Crystallography Open Database and relaxing it with the learned potential PET-OMat"}, "values": {"band_gap_eV": 0.48, "gap_type": null, "least_direct_gap_eV": null, "sizes_of_the_largest_moments_within_atomic_spheres_μB": {"Ni": 1.24}}, "ground_state": {"method": "r²SCAN+U+rVV10", "program": "dft", "energy_above_hull_meV_per_atom": 43, "band_gap_eV": 0.0, "magnetic_order": "ferromagnetic", "kind_of_order_is_decided_in_this_method": false}, "notes_on_the_results": {"notes": ["By itself the majority spin has a gap of 0.48 eV, and the minority spin one of 3.66.", "The band edges were sought over the whole zone, but the least direct gap wasn't.", "HSE06's state is the lowest that the DFT code found in a search among other orbitals, spin states and valences, in the ground state's cell and magnetic order.", "It lies 8.1 meV per atom below the state that HSE06 reaches without a search, which has no gap.", "Its orbitals appear to be complex ones, which carry currents even without spin–orbit coupling, since the DFT code gave up the symmetry between k and −k for them.", "Exact exchange can favour those in a structure that is held symmetric, whereas a distortion might favour real orbitals, with another gap.", "The search can miss a lower state, and doesn't try orders of the charges or orbitals that need a larger cell.", "The gap is from a k-mesh of 80 points, and changes by under 1% on one of 252.", "The remaining notes are on the crystal's structure and ground state.", "The magnetic order is undecided, since the lowest states are too close to rank with confidence.", "The crystal comes out as a metal with its U, which suits insulators: a U favours moments, and an order of charges or orbitals that would open a gap can be missed."]}, "run_times": {"this_property": ["HSE06 single point (10 atoms, 80 k-points, spin-polarised): 62 s on 16 vCPUs (Intel Xeon).", "HSE06 search for a lower state of the electrons (10 atoms, 80 k-points, spin-polarised): 14 min on 16 vCPUs (Intel Xeon).", "HSE06 single point with a search for the band edges (10 atoms, 80 k-points, spin-polarised): 4.0 min on 16 vCPUs (Intel Xeon).", "HSE06 single point with a search for the band edges, on a denser k-mesh (10 atoms, 252 k-points, spin-polarised): 7.5 min on 16 vCPUs (Intel Xeon).", "Together these used 7.1 vCPU-hours."]}}